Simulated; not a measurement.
{"formula": "YScNi10", "space_group": "Pmmm", "property": "magnetic ground state among collinear orders", "method": {"name": "r²SCAN", "program": "dft", "known_error": "On metals of V to Ni other than oxides and halides in our tests, it told rightly whether a magnet has a net moment or is an antiferromagnet in 82 of 96, made strong magnets' net moments 14% too large on average, and gave moments to 13 of 22 that have no magnetic order. Its competing phases and elements may have used any of our builds. Put on one zero, their energies agreed within 0.13 meV per atom in nine of ten, but about one magnetic run in fifty ended in another state."}, "notes": ["The moments are spins alone, and a site's is that within a sphere whose radius is about 0.4 of its atom's shortest bond.", "A label such as Ni1 counts that element's sites, in the structure's order.", "Moments that are too large can reverse the polarisation's sign, as they do in iron.", "In our tests r²SCAN made most magnetic metals' net moments too large, a few by over half. A weak moment can be several times too large, and even a large one may not be real."], "caution": "Some of these results are doubtful; see the notes after them.", "structure": {"cell": {"a": 3.916, "b": 4.77, "c": 8.27}, "sites": [["Y", "1a", 0, 0, 0], ["Sc", "1g", 0, 0.5, 0.5], ["Ni", "1d", 0.5, 0, 0.5], ["Ni", "1f", 0.5, 0.5, 0], ["Ni", "2q", 0, 0, 0.3402], ["Ni", "2r", 0, 0.5, 0.1753], ["Ni", "4v", 0.5, 0.2516, 0.2541]], "relaxed_in": "r²SCAN", "starting_structure": "a calculated one from the Alexandria database"}, "values": {"magnetic_order": "ferromagnetic", "kind_of_order_is_decided_in_this_method": true, "net_moment_μB_per_formula_unit": 3.79, "magnetisation_T": 0.29, "site_moments_μB": {"Y": -0.07, "Sc": -0.12, "Ni1": 0.52, "Ni2": 0.5, "Ni3": 0.4, "Ni4": 0.4, "Ni5": 0.51}, "spin_polarisation_at_fermi_level_percent": -51, "list_of_orders": [{"order": "parallel spins", "energy_meV_per_magnetic_atom": 0}, {"order": "no moments", "energy_meV_per_magnetic_atom": 27}, {"order": "spins opposed in all of the Ni1–Ni1 pairs at 3.92 Å (0.2 μB on only 3/5 of the Ni)", "energy_meV_per_magnetic_atom": 27}]}, "ground_state": {"method": "r²SCAN", "program": "dft", "energy_above_hull_meV_per_atom": 8}, "notes_on_the_results": {"notes": ["By their coarse meshes of k-points, the list's energies can be several meV off.", "The polarisation is averaged over about 0.1 eV, and is negative since it favours the minority spin.", "This is the lowest state found from 34 collinear starts. The list's distances and energies, per Ni, are from rougher runs with fewer k-points, on the structure relaxed from parallel spins. With the two compared states relaxed and with the full k-points, the best other state lies 27 meV per Ni higher."]}}